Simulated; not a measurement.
{"formula": "MgNiAl9", "space_group": "P6_3/mmc", "property": "relaxed structure and formation energy", "method": {"name": "r²SCAN", "program": "dft", "known_error": "On alloys and other crystals with few anions or none in our tests, it missed measured formation enthalpies by 0.05 eV per atom and volumes by 1.5% on average. Its competing phases and elements may have used any of our builds. Put on one zero, their energies agreed within 0.13 meV per atom in nine of ten, but about one magnetic run in fifty ended in another state."}, "notes": ["A learned potential took the relaxation's first steps, and DFT finished it. No distortion of lower symmetry was looked for, except any that an order of spins or orbitals brings, so the crystal may be unstable against one.", "The hull is built from a list of measured and predicted phases of these elements, in the same method. Most of those were relaxed by a learned potential and then loosely by DFT, which in a few left the potential's cell as it was.", "In our tests the cohesive energies of 22 transition metals missed by 0.4 eV per atom on average, and a compound carries its elements' errors in proportion.", "The states at the Fermi level are averaged over about 0.1 eV.", "A label such as Al1 counts that element's sites, in the structure's order.", "The formation energy is relative to hcp Mg, ferromagnetic fcc Ni and fcc Al.", "Our list of phases has no other structure of this formula, so none was compared."], "structure": {"cell": {"a": 7.5, "c": 7.73}, "sites": [["Mg", "2b", 0, 0, 0.25], ["Ni", "2c", "1/3", "2/3", 0.25], ["Al", "6h", 0.5264, 0.0528, 0.25], ["Al", "12k", 0.2044, 0.4088, 0.0243]], "relaxed_in": "r²SCAN", "before_relaxation": {"source": "a guess, made by putting other elements into another crystal's structure, and relaxing or resizing it with learned potentials", "space_group": "P6_3/mmc", "cell": {"a": 7.436, "c": 7.789}, "sites": [["Mg", "2b", 0, 0, 0.25], ["Ni", "2c", "1/3", "2/3", 0.25], ["Al", "6h", 0.5292, 0.0584, 0.25], ["Al", "12k", 0.2038, 0.4076, 0.0273]]}}, "values": {"formation_energy_eV_per_atom": -0.106, "energy_above_hull_meV_per_atom": 48, "cohesive_energy_eV_per_atom": 3.62, "band_gap_eV": 0.0, "states_at_fermi_level_per_eV_per_atom": 0.3, "unenhanced_sommerfeld_coefficient_mJ_per_K2_per_mol_of_atoms": 0.71, "density_g_per_cm3": 2.87, "volume_Å3_per_atom": 17.11, "magnetic_order": "none", "dimensions_of_bonding": 3, "is_polar": false, "nearest_neighbours_Å": {"Ni–Al": 2.42, "Mg–Al": 3.18}, "neighbours": {"Mg": "12 Al (6 at 3.18 and 6 at 3.40 Å)", "Ni": "9 Al (6 at 2.42 and 3 at 2.51 Å) [tricapped trigonal prism]", "Al1": "1 Ni at 2.51 Å and 10 Al (4 at 2.75, 4 at 2.82 and 2 at 3.16 Å)", "Al2": "1 Ni at 2.42 Å, 8 Al at 2.68 to 2.90 Å and 2 Mg at 3.18 and 3.40 Å"}, "shortest_distances_of_other_pairs_Å": {"Mg–Mg": 3.86}, "lowest_mixture_of_other_formulas": [{"formula": "MgNiAl4", "space_group": "Pmma", "share_of_atoms": 0.545, "formation_energy_eV_per_atom": -0.282, "structure_is_from": "Alexandria"}, {"formula": "Al", "share_of_atoms": 0.455}], "energy_above_that_mixture_meV_per_atom": 48}, "notes_on_the_results": {"notes": ["The relaxed crystal is itself among the listed phases, one built by analogy with a form of CaNiAl₉.", "No moments survive from a start with parallel spins."]}, "run_times": {"relaxation_and_ground_state": ["The learned potential PET-OMat, first guess at the structure, which DFT may not use (22 atoms): 9 s on 4 vCPUs (AMD EPYC).", "r²SCAN single point, 2 runs (22 atoms): 12 s (5×5×5 k-mesh, light settings) and 14 s (3×3×3 k-mesh, spin-polarised) on 4 vCPUs (AMD EPYC).", "r²SCAN single point (22 atoms, 5×5×5 k-mesh, spin-polarised, light settings): 8 s on 16 vCPUs (AMD EPYC).", "r²SCAN relaxation, 2 runs (22 atoms): 11 s (5×5×5 k-mesh, 7 steps) and 12 s (7×7×7 k-mesh, 3 steps) on 16 vCPUs (AMD EPYC).", "r²SCAN single point with band energies (22 atoms, 135 k-points, bands at 80 k-points): 12 s on 16 vCPUs (AMD EPYC).", "Together these used 14 vCPU-minutes."]}}